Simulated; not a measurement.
{"formula": "MgNi2In2", "space_group": "P2_1/m", "property": "orbital make-up of the electronic states", "method": {"name": "r²SCAN, with Löwdin's projections of the states", "program": "our DFT code", "known_error": "In our tests on 61 crystals, our DFT code and VASP agreed within 0.05 eV on a centre and 1 point on a share nine times in ten, but another choice of orbitals often changes a share by 10 to 60% of itself, and typically moves a centre by 0.1 eV, or by 0.3 for an early metal's d and 0.7 for a metal's p."}, "notes": ["Our DFT code projects the states on free atoms' orbitals, made orthogonal by Löwdin's method, and our own script averages over energy, so counts and shares are approximate.", "A shell's centre is the mean energy of the middle 80% of its filled states, over all its element's atoms, and its marks are the means around their 10% and 90% points. Its count includes its share of the bonds, so a formally empty shell has one too.", "Energies are from the Fermi level, and states are counted down to −12 eV, or −17 for In 5s and In 5p. A shell may have gaps between its marks, so its centre is a mean and needn't be a level. Weight in a distant band can pull a mark far out, and the centre too.", "Densities of states are of both spins, and are converged to about 5%, except beside narrow peaks and in dips. Those at the Fermi level are averaged over about 0.1 eV, so beside a steep edge they take in its tail.", "The rest of the states lies in shells that aren't named, such as most elements' outer s, or in no orbital, as between the atoms. Most metals' empty p shells aren't projected on, so their neighbours' counts and shares take in part of that weight.", "These states are calculated without spin–orbit coupling, which would split In 5p."], "caution": "The crystal's structure or ground state is in some doubt; see the notes after the results.", "structure": {"cell": {"a": 5.173, "b": 4.299, "c": 8.101, "beta": 107.59}, "sites": [["Mg", "2e", 0.0578, 0.25, 0.2543], ["Ni", "2e", 0.8105, 0.25, 0.9085], ["Ni", "2e", 0.9018, 0.25, 0.5558], ["In", "2e", 0.3096, 0.25, 0.9457], ["In", "2e", 0.4241, 0.25, 0.6121]], "relaxed_in": "r²SCAN", "starting_structure": "a calculated one from the Alexandria database"}, "values": {"filled_shells": {"Ni 3d": {"electrons_per_atom": 9.0, "centre_eV": -1.53, "lower_mark_eV": -2.6, "upper_mark_eV": -0.7}, "In 5s": {"electrons_per_atom": 1.2, "centre_eV": -5.98, "lower_mark_eV": -8.8, "upper_mark_eV": -2.3}, "In 5p": {"electrons_per_atom": 2.5, "centre_eV": -3.23, "lower_mark_eV": -7.0, "upper_mark_eV": -0.6}}, "states_at_the_fermi_level_per_eV_per_atom": 0.55, "mean_states_per_eV_per_atom_in_ranges_from_the_fermi_level": {"−1.5 to 0 eV": 1.39, "−0.3 to 0 eV": 0.67, "0 to 0.3 eV": 0.44, "0 to 1.5 eV": 0.28}, "shares_at_the_fermi_level_percent": {"Ni 3d": 52, "In 5p": 33, "In 5s": 5, "the rest": 11}, "states_at_the_fermi_level_per_eV_per_atom_of_its_element": {"Ni 3d": 0.71, "In 5s": 0.064, "In 5p": 0.45}}, "ground_state": {"method": "r²SCAN", "program": "our DFT code", "energy_above_hull_meV_per_atom": 57, "magnetic_order": "none"}, "notes_on_the_results": {"notes": ["Within 1.5 eV of the Fermi level the density of states, per eV and atom and averaged over about 0.1 eV, is highest (2.42) at the lower end of that range. Within 1.5 eV of the Fermi level it is lowest (0.18) at the upper end of that range.", "The remaining notes are on the crystal's structure and ground state.", "Another structure of this formula, one built by analogy with a form of MgPd₂In₂, in space group P-3m1, lies 52 meV per atom below the crystal."]}, "run_times": {"this_property": ["Our DFT code, r²SCAN single point with density of states (10 atoms, 280 k-points, 1,755-point k-mesh for the density of states): 42 s on 16 vCPUs (Intel Xeon)."]}}